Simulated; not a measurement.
{"formula": "Y12Rh6Sn", "space_group": "Im-3", "property": "relaxed structure and formation energy", "method": {"name": "r²SCAN", "program": "dft", "known_error": "On alloys and other crystals with few anions or none in our tests, it missed measured formation enthalpies by 0.05 eV per atom and volumes by 1.5% on average. Its competing phases and elements may have used any of our builds. Put on one zero, their energies agreed within 0.13 meV per atom in nine of ten, but about one magnetic run in fifty ended in another state."}, "notes": ["A learned potential took the relaxation's first steps, and DFT finished it. No distortion of lower symmetry was looked for, except any that an order of spins or orbitals brings, so the crystal may be unstable against one.", "The values with spin–orbit coupling rest on a further run, with no atom moved. All the others leave it out.", "The hull is built from a list of measured and predicted phases of these elements, in the same method. Most of those were relaxed by a learned potential and then loosely by DFT, which in a few left the potential's cell as it was.", "In our tests the cohesive energies of 22 transition metals missed by 0.4 eV per atom on average, and a compound carries its elements' errors in proportion.", "The formation energy is relative to hcp Y (ferromagnetic in r²SCAN, unlike the real metal; the moments lower that metal by about 40 meV per Y atom), fcc Rh and grey Sn.", "Our list of phases has no other structure of this formula, so none was compared.", "r²SCAN puts grey tin, the reference for Sn, about 0.1 eV per atom too far below white tin, the metal (against the real difference in Mehl et al., arXiv:2010.07168). So a metal's formation energy can be about 0.1 eV too high for each Sn atom, as our fit to measured intermetallics also finds, with a wide scatter. That changes its energy above the hull only where elemental Sn is a competing phase."], "caution": "Some of these results are doubtful; see the notes after them.", "structure": {"cell": {"a": 9.899}, "sites": [["Y", "24g", 0, 0.1937, 0.3013], ["Rh", "12e", 0.1261, 0, 0.5], ["Sn", "2a", 0, 0, 0]], "relaxed_in": "r²SCAN", "before_relaxation": {"source": "a calculated one from the Alexandria database", "space_group": "Im-3", "cell": {"a": 9.92}, "sites": [["Y", "24g", 0, 0.1916, 0.2998], ["Rh", "12e", 0.1282, 0, 0.5], ["Sn", "2a", 0, 0, 0]]}}, "values": {"formation_energy_eV_per_atom": -0.675, "energy_above_hull_meV_per_atom": 69, "cohesive_energy_eV_per_atom": 5.17, "band_gap_eV": 0.0, "states_at_fermi_level_per_eV_per_atom": 0.12, "unenhanced_sommerfeld_coefficient_mJ_per_K2_per_mol_of_atoms": 0.29, "density_g_per_cm3": 6.17, "volume_Å3_per_atom": 25.53, "magnetic_order": "none", "formation_energy_with_spin_orbit_eV_per_atom": -0.673, "band_gap_with_spin_orbit_eV": 0.0, "states_at_fermi_level_with_spin_orbit_per_eV_per_atom": 0.13, "dimensions_of_bonding": 3, "is_polar": false, "nearest_neighbours_Å": {"Rh–Rh": 2.5, "Y–Rh": 2.66, "Y–Sn": 3.55}, "neighbours": {"Y": "3 Rh (1 at 2.66 and 2 at 3.02 Å), 1 Sn at 3.55 Å and 8 Y (4 at 3.61 and 4 at 3.70 Å) [1 more Rh at 3.49 Å]", "Rh": "1 Rh at 2.50 Å and 6 Y (2 at 2.66 and 4 at 3.02 Å)", "Sn": "12 Y at 3.55 Å [icosahedron]"}, "lowest_mixture_of_other_formulas": [{"formula": "Y5Rh3", "space_group": "P4/ncc", "share_of_atoms": 0.786, "formation_energy_eV_per_atom": -0.737, "structure_is_by_analogy": true}, {"formula": "Y5Sn3", "space_group": "P6_3/mcm", "share_of_atoms": 0.14, "formation_energy_eV_per_atom": -0.866, "structure_is_from": "the Materials Project"}, {"formula": "Y5Rh2", "space_group": "C2/c", "share_of_atoms": 0.074, "formation_energy_eV_per_atom": -0.586, "structure_is_by_analogy": true}], "energy_above_that_mixture_meV_per_atom": 69}, "notes_on_the_results": {"notes": ["The states at the Fermi level are averaged over about 0.1 eV. Its bands overlap so little that this average may be what gives it most of them, so they and the Sommerfeld coefficient are only rough.", "No lower state came from starting with parallel spins.", "Any gap is under 0.05 eV, as the valence and conduction bands touch or nearly do. They are at most 0.01 eV apart.", "With spin–orbit coupling it has no gap, as the valence and conduction bands touch. Without it there is none, as they touch.", "Its bands, in r²SCAN, touch or overlap only slightly, and that functional can close a real gap."]}, "run_times": {"relaxation_and_ground_state": ["The learned potential PET-MAD, first guess at the structure, which DFT may not use (19 atoms): 12 s on 4 vCPUs (AMD EPYC).", "r²SCAN single point, 5 runs (19 atoms): from 17 s (4×4×4 k-mesh, light settings) to 38 s (4×4×4 k-mesh, spin-polarised, light settings) on 4 vCPUs (Intel Xeon), summing to 2.7 min.", "r²SCAN single point (19 atoms, 6×6×6 k-mesh): 15 s on 16 vCPUs (Intel Xeon).", "r²SCAN relaxation (19 atoms, 32 k-points, 6 steps): 41 s on 4 vCPUs (Intel Xeon).", "r²SCAN relaxation (19 atoms, 5×5×5 k-mesh, 3 steps): 12 s on 16 vCPUs (Intel Xeon).", "r²SCAN single point with band energies, 2 runs (19 atoms, 5×5×5 k-mesh): 21 s (bands at 35 k-points) and 48 s (bands at 98 k-points) on 16 vCPUs (Intel Xeon).", "r²SCAN single point with band energies (19 atoms, 5×5×5 k-mesh, bands at 2 k-points): 27 s on 4 vCPUs (Intel Xeon).", "r²SCAN single point with density of states (19 atoms, 4×4×4 k-mesh, 8×8×8 k-mesh for the density of states): 27 s on 16 vCPUs (Intel Xeon).", "r²SCAN+SOC single point with density of states (19 atoms, 4×4×4 k-mesh, 8×8×8 k-mesh for the density of states): 4.5 min on 16 vCPUs (Intel Xeon).", "r²SCAN+SOC single point with band energies (19 atoms, 4×4×4 k-mesh, bands at 8 k-points): 31 s on 16 vCPUs (Intel Xeon).", "Together these used 2.1 vCPU-hours."]}}